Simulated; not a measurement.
{"formula": "EuMgH4", "space_group": "Cmc2_1", "property": "vacancy", "of": {"defect": "Mg vacancy", "charge": 0}, "method": {"name": "r²SCAN supercell, relaxed in a fixed cell", "program": "dft", "known_error": "In 25 pure metals the vacancy's energy was 0.3 eV from the measured one on average and up to 1.1 eV off, and five vacancies other than O's in compounds with a gap were 0.2 to 1.1 eV too low; no alloy or metallic compound was checked, and of magnetic compounds only two oxides, whose O vacancies were 0.3 and 0.9 eV too high."}, "notes": ["It is in a ferromagnetic supercell of 72 atoms that repeats every 10.4 Å.", "Without a U, a semilocal functional misjudges the 4f shell of Eu. So a vacancy that changes the number of 4f electrons may be 1 eV or more off, and in an oxide one that adds to them is probably too cheap.", "In the compound the chemical potential of Mg is at most its element's, and wherever it is lower, the vacancy costs less by as much.", "This functional tends to spread holes that may really be localised, with a distortion and a deep level, and no starting structure was made to localise a single one.", "Only the neutral defect was calculated, though in a crystal with a gap a charged one may cost less.", "The remaining notes are on the crystal's structure and ground state.", "r²SCAN can make the volume of a compound of divalent Eu 5% too small.", "r²SCAN puts europium's filled 4f states too high, so the real gap may be much wider than r²SCAN's.", "r²SCAN can choose the wrong magnetic order, or give one to a crystal that really has none."], "caution": "The crystal's structure or ground state is in some doubt; see the notes after the results.", "structure": {"cell": {"a": 3.863, "b": 13.105, "c": 5.542}, "sites": [["Eu", "4a", 0, 0.1516, 0], ["Mg", "4a", 0, 0.4163, 0.0505], ["H", "4a", 0, 0.068, 0.5965], ["H", "4a", 0, 0.2971, 0.2522], ["H", "4a", 0, 0.3322, 0.7725], ["H", "4a", 0, 0.4555, 0.4028]], "relaxed_in": "r²SCAN", "starting_structure": "a calculated one from the Materials Project"}, "values": {"formation_energy_with_its_atom_put_in_its_element_eV": 1.49, "the_same_with_no_atom_moved_eV": 2.45, "element_as": "hcp Mg (space group P6_3/mmc)", "change_of_net_moment_muB": -2.0}, "ground_state": {"method": "r²SCAN", "program": "dft", "energy_above_hull_meV_per_atom": 0, "magnetic_order": "ferromagnetic"}, "notes_on_the_results": {"notes": ["Relaxing moves the nearest atoms: 6 H by up to 0.36 Å outwards. The distances that shorten by 0.4 Å or more, to under 3.6 Å, are 1 H–H from 3.56 to 2.96 Å and 2 H–H from 3.58 to 3.14 Å.", "The crystal's gap in r²SCAN is 0.25 eV, and the vacancy leaves 2.0 holes in the valence band or near it. Electrons or holes crowd the band of so small a cell, and an estimate of that, 0.05 eV, has been taken off the energy.", "A learned potential (PET-OMat) gave DFT its first guess, and found no other low minimum by pushing the atoms around this vacancy. From the undistorted crystal, DFT reached the same energy. Four further starting structures for DFT had a new bond between two of the vacancy's anions. Those gave no clearly lower form. Also relaxed: the same site from a starting structure with bonded anions, 0.85 eV higher (its largest move is H's 1.17 Å and its shortest new contact is H–H at 0.77 Å).", "The remaining notes are on the crystal's structure and ground state.", "Learned potentials relaxed some other structures of this formula and put them higher, and DFT didn't calculate them, so one may still be lower."]}, "run_times": {"this_property": ["The learned potential PET-OMat, relaxations of a supercell with a vacancy (71 atoms, 1 defect position): 81 s on 16 vCPUs (AMD EPYC).", "r²SCAN relaxation in a fixed cell, 7 runs (16 k-points, spin-polarised): from 78 s (71 atoms, 5 steps) to 3.5 min (71 atoms, 15 steps) on 16 vCPUs (Intel Xeon), summing to 14 min.", "r²SCAN single point, 8 runs (spin-polarised): from 21 s (71 atoms, 16 k-points) to 2.8 min (71 atoms, 72 k-points) on 16 vCPUs, summing to 8.4 min.", "r²SCAN single point (12 atoms, 96 k-points, spin-polarised): 14 s on 4 vCPUs (Intel Xeon).", "Together these used 6.2 vCPU-hours.", "Its runs, timed or not, include those on the perfect crystal, but not any shared ones behind its element's energy."]}}